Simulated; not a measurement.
{"formula": "Fe3Rh2", "space_group": "I4/mmm", "property": "electric field gradients and quadrupole couplings", "method": {"name": "r²SCAN", "program": "dft", "known_error": "In our tests on 74 crystals, none a known magnet or with a U, 83 quadrupole couplings lay typically 10% from the measured ones, but small ones can be far off, and in four salts with nearly degenerate d orbitals Fe's Mössbauer splittings were mostly 1.6 to 3 times too large."}, "notes": ["The gradients are for atoms at rest. Vzz is the tensor's principal value of largest size. A site's number counts its element's sites in the structure's order.", "The gradients are those of the magnetic state, whose order, uneven filling of the orbitals or slight distortion can give a site a gradient or an asymmetry that the structure's symmetry forbids. Where it makes a site's atoms differ, the largest is given.", "The remaining notes are on the crystal's structure and ground state.", "r²SCAN puts the magnetic metals Cr, Fe and Co too low in energy beside many of their compounds, so one that has been made can seem unstable, most of all where that element is among its competing phases.", "r²SCAN can give a metal moments that are too large, or that the real one lacks, and can choose the wrong order."], "caution": "Some of these results are doubtful; see the notes after them.", "structure": {"cell": {"a": 2.951, "c": 15.022}, "sites": [["Fe", "2a", 0, 0, 0], ["Fe", "4e", 0, 0, 0.2033], ["Rh", "4e", 0, 0, 0.3993]], "relaxed_in": "r²SCAN", "starting_structure": "a calculated one from the Alexandria database"}, "values": {"sites": {"Fe1": {"Vzz_1e21_V_per_m2": 0.36, "asymmetry": 0.0, "Vzz_axis": "along c"}, "Fe2": {"Vzz_1e21_V_per_m2": -0.17, "asymmetry": 0.0, "Vzz_axis": "along c"}, "Rh": {"Vzz_1e21_V_per_m2": 1.1, "asymmetry": 0.0}}}, "ground_state": {"method": "r²SCAN", "program": "dft", "energy_above_hull_meV_per_atom": 12, "magnetic_order": "ferromagnetic"}, "notes_on_the_results": {"notes": ["By Löwdin's projections, Fe1's d orbitals hold 6.42 electrons, and dxy + dx²−y² − (dxz + dyz)/2 − dz² is +0.02, with z along the axis of Vzz; Fe2's d orbitals hold 6.60 electrons, and dxy + dx²−y² − (dxz + dyz)/2 − dz² is −0.01, with z along the axis of Vzz. These counts move charge from anions to cations, so they compare only between sites with like neighbours, and to about 0.03 electron. A positive imbalance makes Vzz more positive, but uneven p orbitals, which aren't counted, often outweigh it.", "At Rh, a coarser mesh of k-points may change the gradient by up to a quarter, or by 0.04 × 10²¹ V/m² where it is small.", "The remaining notes are on the crystal's structure and ground state.", "The ground state leaves out spin–orbit coupling, which is strong on Rh, and can change or remove the moments, and with them the order and any gap."]}, "run_times": {"this_property": ["r²SCAN single point with electric field gradients (5 atoms, 6,400 k-points, spin-polarised): 48 s on 16 vCPUs (AMD EPYC).", "r²SCAN single point with electric field gradients (5 atoms, 2,700 k-points, spin-polarised): 72 s on 4 vCPUs (AMD EPYC).", "r²SCAN single point (5 atoms, 1,600 k-points, spin-polarised): 39 s on 4 vCPUs (AMD EPYC).", "Together these used 20 vCPU-minutes."]}}